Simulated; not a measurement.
{"capacitor": "A film of wurtzite AlN (0001), 12 cation planes thick, at the polar bulk's lattice, between Pt(111) electrodes", "model": "It's a periodic stack at 0 K, which starts as one domain with abrupt, coherent interfaces, though the search may move their outermost anions. One slab of the electrode joins the film's top to the next image's bottom, which shorts the capacitor. The cell's area is 25.0 Å², each plane has 3 of the film's cations, and the electrodes are strained onto it. Unless a change is named, the film starts stoichiometric, in whole bilayers. Polarisation is counted from the flat, layered form's, so it points to the metal-polar face.", "method": "Plane-wave PAW DFT in VASP 6.6.1 at 520 eV, with 6 irreducible k-points, Gaussian smearing of 0.15 eV and no spin. For each face the learned potential PET-MAD proposed structures, from a basin-hopping search of the registry and the outermost atoms' places, at one orientation of the electrode. Where it found several low ones, they were ranked by three DFT steps each, in a film of 6 cation planes whose middle was held as in the bulk. The whole stack's atoms and its third cell vector were then relaxed in r²SCAN+rVV10, with PET-MAD proposing the steps. Every other method is a single point on that structure. A barrier is the distance from the Fermi level to the film's band edge, extrapolated to its outermost cations along the straight line of the electrostatic potential at its middle's atoms, whose slope is the field. In a polar (001) fluorite that line is fitted with a tail from each face, which falls to 31% a plane, so its field is the one that the middle would have without the faces' distortions. r²SCAN+rVV10's edges are those of a crystal that repeats the film's middle, on a Γ-centred mesh and without spin–orbit coupling. Each other method's edges are those, moved by its difference from r²SCAN+rVV10 in the bulk. r²SCAN+rVV10, PBEsol, LDA and RPBE, whose gaps are too small, are each self-consistent in the whole stack, as is TASK, whose gap is wider. The values with HSE06's edges keep r²SCAN+rVV10's potential and Fermi level in the stack. The polarisation is the Berry phase of the crystal that repeats the middle, and the displacement field adds the electrons' response to the film's field, by PBEsol's optical permittivity. A layer's offset is null where it lacks a fifth or more of the bulk's anions. A contact is a pair within 1.2 times the sum of its covalent radii, and isn't a bond where anions lie between two metals.", "known_errors": "These ideal interfaces miss our marks against measured ones, which are rough, oxidised and full of defects. Our 52 barriers with HSE06's edges are a mean of 0.6 eV (28%) off, counting three that we couldn't calculate as wholly wrong, and their changes between electrodes 0.47 eV (94%), with 71% of signs right. In GaN the Fermi level always came out too near the valence band, by up to 1.2 eV. In our own tests, HSE06 in the whole stack differed from its edges alone by a mean of 0.15 eV, and by up to 0.7 (25%). An electrode twice as thick moved two stacks' barriers by up to 0.07 eV (3%), and Quantum ESPRESSO matched VASP's PBEsol barriers to a mean of 0.01 eV (under 1%). The barriers' changes on switching also miss our mark. Eight are a mean of 0.7 eV (130%) from measured ones, which is worse than guessing no change. SrRuO₃'s screening length on BaTiO₃ is 2.1 and 3.4 times two measured ones. An electrode twice as thick moved two stacks' changes by 0.05 eV (14 and 10%). Faces of nearly the same energy can have very different barriers, and the search can miss a lower one. Between HfO₂, Hf₀.₅Zr₀.₅O₂ and ZrO₂ on one electrode, beyond the usual shift between those films, 30% of the barriers differed by over 0.25 eV (14% of their mean), and the worst by 2.5 eV, which can reverse the change on switching. So such a difference may come from the face that was found, and not from the film or electrode.", "numerical_checks": "The relaxation took 8 DFT points, and left a largest force of 0.026 eV/Å. A single point with spin ended with no moment over 0.05 µB. A finer k-mesh moves PBEsol's barriers by up to 0.023 eV (0.5% of its gap), and the voltage across the film from -0.064 to -0.043 V (by 34%).", "doubts": ["Some of these results are doubtful; see the notes after them."], "the_film's_bulk": {"lattice": "stress-free", "atoms_in_its_cell": 4, "that_cell's_r²SCAN+rVV10_edges_A": [3.101, 3.101, 4.968], "angles_deg": [90.0, 90.0, 120.0], "gaps_eV": {"r²SCAN+rVV10": 4.93, "PBEsol": 4.22, "LDA": 4.32, "RPBE": 4.34, "TASK": 6.01, "HSE06": 5.67}, "the_polar_phase's_r²SCAN+rVV10_polarisation_across_the_film_uC_per_cm2": 135.2, "its_PBEsol_optical_permittivity": 4.7}, "the_electrodes": {"crystal": "fcc Pt", "face": "Pt(111)", "r²SCAN+rVV10_bulk_a_b_c_A": [3.935, 3.935, 3.935], "principal_strains_to_fit_the_film_percent": [-3.5, -3.5], "atomic_planes": 5, "atoms_in_its_first_plane": {"Pt": 4}}, "on_switching": {"about": "The downward state is the upward one inverted. Each polarity has its own lowest interfaces, so these include any change in their bonding or registry, which a real electrode may not follow. The effective screening length is ε₀ times the barrier's change over the displacement field's, and is negative where that bonding outweighs the imperfect screening.", "either_electrode": {"electron_barrier_with_the_polarisation_pointing_away_less_towards_it_eV": {"r²SCAN+rVV10": 0.06, "PBEsol": 0.06, "LDA": 0.1, "RPBE": 0.06, "TASK": 0.06, "the_methods_agree_in_sign": "yes", "PBEsol_on_a_finer_k-mesh": 0.04}, "r²SCAN+rVV10_effective_screening_length_A": 0.002}}, "polarised_upwards": {"outcome": "It stays polar, with 100% of the bulk's polarisation across its middle.", "between_the_outermost_cation_planes_A": 27.38, "barriers_at_the_bottom_and_top_eV": {"HSE06's edges on r²SCAN+rVV10's line-up": {"for_electrons": [3.57, 3.51], "for_holes": [2.09, 2.16]}, "r²SCAN+rVV10": {"for_electrons": [3.48, 3.42], "for_holes": [1.44, 1.51]}, "PBEsol": {"for_electrons": [2.97, 2.91], "for_holes": [1.25, 1.31]}, "LDA": {"for_electrons": [3.09, 2.99], "for_holes": [1.23, 1.33]}, "RPBE": {"for_electrons": [3.04, 2.98], "for_holes": [1.3, 1.36]}, "TASK": {"for_electrons": [4.38, 4.33], "for_holes": [1.63, 1.68]}, "PBEsol_on_a_finer_k-mesh": {"for_electrons": [2.97, 2.93], "for_holes": [1.25, 1.29]}}, "upward_field_in_the_film_MV_per_cm": {"r²SCAN+rVV10": -0.2, "PBEsol": -0.2, "LDA": -0.4, "RPBE": -0.2, "TASK": -0.2}, "r²SCAN+rVV10_in_the_middle": {"upward_polarisation_of_its_structure_at_no_field_uC_per_cm2": 135.1, "upward_displacement_field_uC_per_cm2": 135.0, "strain_across_the_film_percent": 0.0}, "r²SCAN+rVV10_cation_planes_from_the_bottom": {"height_A": [0.0, 2.49, 4.98, 7.46, 9.94, 12.43, 14.91, 17.4, 19.88, 22.37, 24.85, 27.38], "cations'_offset_above_their_layer's_anions_A": [0.51, 0.59, 0.59, 0.59, 0.59, 0.59, 0.59, 0.59, 0.59, 0.59, 0.59, 0.62], "that_offset_in_the_bulk_A": [0.59, 0.59, 0.59, 0.59, 0.59, 0.59, 0.59, 0.59, 0.59, 0.59, 0.59, 0.59], "states_at_the_Fermi_level_per_eV_and_cation": [0.0068, 0.0012, 0.00014, 1.4e-05, 1.9e-06, 7.6e-07, 2.8e-06, 1.5e-05, 8.3e-05, 0.00049, 0.0046, 0.0082], "cations'_mean_Bader_charge_e": [2.4, 2.4, 2.4, 2.4, 2.4, 2.4, 2.4, 2.4, 2.4, 2.4, 2.4, 2.35]}, "r²SCAN+rVV10_interfaces": {"bottom": {"outermost_cations_to_the_electrode's_first_plane_A": 2.64, "that_plane's_buckling_A": 0.35, "outermost_non-metals'_heights_beyond_those_cations_A": {"N": [0.5, 0.5, 0.53]}, "contacts_from_the_film_to_the_electrode": [{"pair": "N–Pt", "per_nm2": 12.0, "shortest_and_mean_A": [2.16, 2.16]}, {"pair": "Al–Pt", "per_nm2": 28.0, "shortest_and_mean_A": [2.79, 3.0]}], "Bader_charge_of_the_electrode's_nearer_half_e_per_nm2": 1.25, "outermost_non-metals'_mean_Bader_charges_e": {"N": -1.94}, "search": "PET-MAD relaxed 192 structures, and DFT tried 2. In J/m² over the chosen one they had 0.00, 0.04 in r²SCAN+rVV10, roughly, and 0.00, 0.05 on PET-MAD."}, "top": {"outermost_cations_to_the_electrode's_first_plane_A": 2.38, "that_plane's_buckling_A": 0.09, "outermost_non-metals'_heights_beyond_those_cations_A": {"N": [-0.65, -0.65, -0.58]}, "contacts_from_the_film_to_the_electrode": [{"pair": "Al–Pt", "per_nm2": 20.0, "shortest_and_mean_A": [2.51, 2.7]}], "Bader_charge_of_the_electrode's_nearer_half_e_per_nm2": -6.8, "outermost_non-metals'_mean_Bader_charges_e": {"N": -2.36}, "search": "PET-MAD relaxed 192 structures, and DFT tried 2. In J/m² over the chosen one they had 0.00, 0.01 in r²SCAN+rVV10, roughly, and 0.00, 0.01 on PET-MAD."}}, "r²SCAN+rVV10_structure": {"formula": "N36Al36Pt20", "cell_A": [[0.0, 5.371, 0.0], [-4.651, 2.685, 0.0], [-0.953, 2.128, 42.099]], "only_these_atoms_are_printed": "those from 0.7 Å inside the outermost cations' planes to 3.7 Å outside", "atoms_x_y_z_A": "Pt -2.88 5.30 -2.90; Pt -0.67 1.22 -2.56; Pt -2.91 2.73 -2.55; Pt -0.47 3.89 -2.54; N -1.29 0.86 -0.53; N -2.89 3.45 -0.50; N -4.50 6.23 -0.50; Al -2.90 5.30 -0.11; Al -1.35 2.62 0.05; Al -4.45 2.62 0.06; N -4.45 2.62 26.73; N -2.89 5.30 26.73; N -1.34 2.62 26.80; Al -1.35 0.80 27.37; Al -2.92 3.51 27.38; Al -4.42 6.21 27.38; Pt -3.52 6.81 29.70; Pt -3.52 4.12 29.75; Pt -1.20 5.48 29.77; Pt -1.19 2.79 29.79"}}, "notes_on_the_results": {"doubts": ["In this stack, the bottom electrode's planes 1 and 2, counted from the film, slid over the next by up to 0.8 Å, out of its crystal's stacking.", "In this stack, the top electrode's plane 2, counted from the film, slid over the next by 0.7 Å, out of its crystal's stacking."]}, "run_times": ["r²SCAN+rVV10 relaxation of the film's bulk crystal in VASP (4 atoms): 126 s on 32 vCPUs (AMD EPYC).", "r²SCAN+rVV10, PBEsol, LDA, RPBE, TASK band edges of the film's bulk crystal in VASP (4 atoms): 22 s on 32 vCPUs (AMD EPYC).", "HSE06 band edges of the film's bulk crystal in VASP (4 atoms): 49 s on 32 vCPUs (AMD EPYC).", "r²SCAN+rVV10 Berry phases and PBEsol optical permittivity of the film's bulk crystal in VASP (4 atoms): 206 s on 32 vCPUs (Intel Xeon).", "r²SCAN+rVV10 relaxation of an electrode's bulk crystal in VASP (4 atoms): 309 s on 16 vCPUs (AMD EPYC).", "search for an interface's structure with the learned potential PET-MAD, 2 runs (44 atoms): 285 to 323 s each on 32 vCPUs (AMD EPYC).", "first relaxation of a capacitor with the learned potential PET-MAD, 4 runs (56 to 92 atoms): 11 to 18 s each on 8 vCPUs (AMD EPYC, Intel Xeon).", "r²SCAN+rVV10 relaxation of a capacitor in VASP, with steps from PET-MAD, 4 runs (56 to 92 atoms): 505 to 3,192 s each on 32 vCPUs (AMD EPYC, Intel Xeon).", "r²SCAN+rVV10 single point of a capacitor in VASP, with Bader charges by critic2 (92 atoms): 621 s on 32 vCPUs (AMD EPYC).", "PBEsol, LDA, RPBE single points of a capacitor in VASP (92 atoms): 504 s on 32 vCPUs (AMD EPYC).", "PBEsol single point of a capacitor in VASP (92 atoms): 474 s on 32 vCPUs (AMD EPYC).", "r²SCAN+rVV10 single point of a capacitor with spin in VASP (92 atoms): 1,054 s on 32 vCPUs (AMD EPYC).", "TASK single point of a capacitor in VASP (92 atoms): 568 s on 32 vCPUs (AMD EPYC).", "r²SCAN+rVV10 band edges and Berry phase of a crystal that repeats the film's middle in VASP (4 atoms): 115 s on 32 vCPUs (AMD EPYC)."]}